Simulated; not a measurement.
{"formula": "Rb2IrCl4F2", "space_group": "C2/m", "property": "relaxed structure and formation energy", "method": {"name": "r²SCAN+rVV10", "program": "Our DFT code, and our DFT code for spin–orbit coupling, in r²SCAN's locally collinear form"}, "notes": ["The values with spin–orbit coupling rest on a further run, with no atom moved and the spins started along c. All the others leave it out. In our tests on six compounds, our DFT code and VASP differed by 0.01 eV per atom on average in the coupling's effect on the formation energy.", "The hull is built from a list of measured and predicted phases of these elements, in the same method. Most of those were relaxed by a learned potential and then loosely by DFT, which in a few left the potential's cell as it was.", "In our tests the cohesive energies of 22 transition metals missed by 0.4 eV per atom on average, and a compound carries its elements' errors in proportion.", "The formation energy is relative to bcc Rb, fcc Ir, Cl₂ molecules and F₂ molecules.", "Our list of phases has no other structure of this formula, so none was compared.", "Without a U, the gap in r²SCAN+rVV10 of a compound with moments on an open d shell can be several times too narrow.", "The magnetic orders were compared without spin–orbit coupling, which is strong on Ir, and can change which is lowest.", "r²SCAN+rVV10 can choose the wrong magnetic order, or give one to a crystal that really has none."], "caution": "Some of these results are doubtful; see the notes after them.", "structure": {"cell": {"a": 11.464, "b": 6.818, "c": 6.922, "beta": 126.6}, "sites": [["Rb", "4i", 0.2494, 0, 0.7071], ["Ir", "2a", 0, 0, 0], ["Cl", "8j", 0.0278, 0.2406, 0.7915], ["F", "4i", 0.2075, 0, 0.2549]], "relaxed_in": "r²SCAN+rVV10", "before_relaxation": {"source": "a calculated one from the Alexandria database", "space_group": "C2/m", "cell": {"a": 11.498, "b": 7.145, "c": 6.646, "beta": 120.2}, "sites": [["Rb", "4i", 0.2646, 0, 0.72], ["Ir", "2a", 0, 0, 0], ["Cl", "8j", 0.0353, 0.2342, 0.7908], ["F", "4i", 0.1931, 0, 0.2378]]}}, "values": {"formation_energy_eV_per_atom": -1.805, "energy_above_hull_meV_per_atom": 28, "cohesive_energy_eV_per_atom": 3.61, "band_gap_eV": 0.26, "gap_is_direct": false, "least_direct_gap_eV": 0.4, "density_g_per_cm3": 4.15, "volume_Å3_per_atom": 24.13, "magnetic_order": "ferromagnetic", "kind_of_order_is_decided_in_this_method": false, "net_moment_μB_per_formula_unit": 1.0, "formation_energy_with_spin_orbit_eV_per_atom": -1.832, "band_gap_with_spin_orbit_eV": 0.54, "dimensions_of_bonding": 3, "is_polar": false, "nearest_neighbours_Å": {"Ir–F": 1.94, "Ir–Cl": 2.33, "Rb–F": 2.87}, "neighbours": {"Rb": "3 F (1 at 2.87 and 2 at 3.43 Å) and 8 Cl at 3.34 to 3.41 Å [1 more F at 4.10 Å]", "Ir": "2 F at 1.94 Å (180° apart) and 4 Cl at 2.33 Å [IrF₂Cl₄ octahedron]", "Cl": "1 Ir at 2.33 Å and 4 Rb at 3.34 to 3.41 Å", "F": "1 Ir at 1.94 Å and 3 Rb (1 at 2.87 and 2 at 3.43 Å)"}, "shortest_distances_of_other_pairs_Å": {"Rb–Ir": 3.93}, "lowest_mixture_of_other_formulas": [{"formula": "Rb2IrCl6", "space_group": "Fm-3m", "share_of_atoms": 0.667, "formation_energy_eV_per_atom": -1.516, "structure_is_by_analogy": true}, {"formula": "Rb2IrF6", "space_group": "P-3m1", "share_of_atoms": 0.333, "formation_energy_eV_per_atom": -2.465, "structure_is_from": "the Materials Project"}], "energy_above_that_mixture_meV_per_atom": 28}, "notes_on_the_results": {"notes": ["DFT reaches this structure both by itself and after a learned potential has taken the relaxation's first steps. No distortion of lower symmetry was looked for, except any that an order of spins or orbitals brings, so the crystal may be unstable against one.", "The lowest orders that were compared lie within 1 meV per magnetic atom of each other, so in this method the crystal would order only below about 10 K, if at all, unless other pairs of spins couple more strongly.", "The magnetic order is undecided, since the lowest states are too close to rank with confidence.", "The gap depends on the order: in r²SCAN+rVV10 and on the same k-points, another state, with opposed spins and no net moment, has a gap that is 0.12 eV wider.", "The band gap is indirect, from the zone-boundary point k = (1, 0, 0) to the zone-boundary point k = (0, 0, 0.5). Both edges of the gap belong to the minority spin. The least direct gap within one spin lies at the zone-boundary point k = (0, 0, 0.5). Here k is in the reciprocal axes of the conventional cell.", "Spin–orbit coupling takes its largest spin moment from 0.49 to 0.02 μB.", "The two runs' gaps are 0.57 eV with the coupling and 0.28 eV without it, and the gap that is given adds that change to the ground state's own.", "With spin–orbit coupling, Ir's spin density can point many ways within each atom, and r²SCAN has no unique form for that. The run with it takes the locally collinear form, which follows the spin's direction at each point. The gap and Ir's spin can depend strongly on that choice, and on the code. The projected form, which is our DFT code's default and takes only the spin along one axis, tends to give narrower gaps, and the multicollinear form wider ones. None is known to be the most accurate. We haven't tested this form's energies or densities of states against another code."], "on_the_method": {"known_error": "On compounds with a large volume per atom in our tests, it missed measured formation enthalpies by 0.06 eV per atom and volumes by 1.7% on average. Its competing phases and elements may have used any of our builds. Put on one zero, their energies agreed within 0.13 meV per atom in nine of ten, but about one magnetic run in fifty ended in another state."}}, "run_times": {"relaxation_and_ground_state": ["The learned potential PET-MAD, first guess at the structure, which DFT may not use (9 atoms): 13 s on 4 vCPUs (AMD EPYC).", "Our DFT code, r²SCAN+rVV10 single point, 3 runs (9 atoms): from 13 s (100 k-points, light settings) to 21 s (48 k-points, spin-polarised) on 4 vCPUs (Intel Xeon), summing to 53 s.", "Our DFT code, r²SCAN+rVV10 single point, 21 runs (spin-polarised): from 5 s (9 atoms, 144 k-points, light settings) to 29 s (18 atoms, 96 k-points) on 16 vCPUs, summing to 5.1 min.", "Our DFT code, r²SCAN+rVV10 relaxation, 3 runs (9 atoms, spin-polarised): from 7 s (48 k-points, 5 steps) to 19 s (75 k-points, 6 steps) on 16 vCPUs, summing to 34 s.", "Our DFT code, r²SCAN+rVV10 single point with band energies, 2 runs (9 atoms, 192 k-points, spin-polarised): 15 s (bands at 10 k-points) and 23 s (bands at 151 k-points) on 16 vCPUs (Intel Xeon).", "Our DFT code, r²SCAN+rVV10 single point with band energies (9 atoms, 60 k-points, bands at 14 k-points, spin-polarised): 30 s on 4 vCPUs (Intel Xeon).", "Our DFT code, r²SCAN+rVV10+SOC single point with band energies (9 atoms, 60 k-points, bands at 14 k-points, with a search for the band edges over many further k-points): 1.8 min on 4 vCPUs (Intel Xeon).", "Together these used 1.9 vCPU-hours."]}}